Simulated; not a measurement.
{"material": "amorphous Y₀.₆Ti₀.₄O₁.₇ on SiGe", "family": "amorphous insulators on silicon, germanium and other cubic channels", "design": {"channel": "SiGe", "host": "Y", "guest": "Ti", "share": 0.4, "nitrogen": 0}, "what": "one cell of amorphous Y₀.₆Ti₀.₄O₁.₇", "formula": "Ti15Y22O63", "method": "Quenched from the melt with the learned potential PET-MAD, which also gave the vibrations, and relaxed with its cell in r²SCAN (our DFT code). The gap with vibrations is from one snapshot, so its difference from the gap at rest is noisy. A gap is at Γ. It passes over one filled level for every 20 anions, and up to as many empty ones that are spread over fewer than ten atoms. The optical permittivity is from r²SCAN in VASP.", "check_against_measurements": {"summary": "This method failed its check, against internal photoemission from one group on 12 channels and photoemission from seven groups on silicon. Between channels, a change in the insulator's conduction edge over the channel's valence edge was 0.68 eV off (root mean square), where 0.5 was allowed and predicting no change gives 0.70. A change of insulator was 0.69 eV off for electrons, against 0.64, and 0.87 for holes, against 0.92. Without silica, both were about twice as far off as predicting no change. Against internal photoemission, the conduction edges of insulators other than silica lay 0.5 eV too low on silicon, on average, and 0.5 eV too high on germanium. Barriers for holes were 0.7 eV too high on average, and Al₂O₃'s and HfO₂'s on silicon 0.9 to 2.3 eV too high. Nine of the alloy channels weren't compared, SiGe among them. The channel's gap, which the barrier for electrons subtracts, is unchecked, as are the density, the permittivity and the bonds.", "properties": {}}, "caveats": ["By our own rule, a cell is partly crystallised if its cations' strongest Bragg peak is over half a perfect crystal's. Glassy ones have 0.15 to 0.4 of it, and some lie between.", "The hybrid's gaps of these glasses can miss those of real films by about 2 eV either way. Silica's is 9.9 eV against a measured 8.9 (Afanas'ev and Stesmans, 2000)."], "quench_ps": 13.8, "partly_crystallised": true, "density_g_cm3": 4.528, "optical_permittivity_zz": 4.225, "gap_ev": {"r2scan": 3.734, "hse06": 4.952, "dielectric_dependent_pbe0": 5.524, "dielectric_dependent_pbe0_with_vibrations": 5.119}, "cations": {"Ti": {"anions_around": 5.133, "median_bond_angstrom": 1.887}, "Y": {"anions_around": 7.045, "median_bond_angstrom": 2.327}}, "largest_force_left_ev_angstrom": 0.331, "structure_from_learned_potential": {"lattice_angstrom": [[11.185, 0.0, 0.0], [0.0, 11.185, 0.0], [0.0, 0.0, 11.185]], "sites_fractional": [["O", 0.1041, 0.7499, 0.3907], ["Ti", 0.1115, 0.6561, 0.26], ["Y", 0.9237, 0.6901, 0.0556], ["Ti", 0.5101, 0.0034, 0.8564], ["O", 0.4437, 0.3761, 0.8763], ["O", 0.4833, 0.1095, 0.9841], ["O", 0.7618, 0.6771, 0.845], ["Ti", 0.3327, 0.6849, 0.5356], ["Ti", 0.9271, 0.9892, 0.6428], ["Y", 0.6507, 0.3625, 0.8242], ["O", 0.2491, 0.8194, 0.6054], ["O", 0.8357, 0.288, 0.4965], ["Ti", 0.4756, 0.4691, 0.0125], ["Y", 0.305, 0.7646, 0.9811], ["O", 0.2536, 0.9681, 0.9986], ["O", 0.3788, 0.31, 0.4253], ["O", 0.4715, 0.6126, 0.9383], ["O", 0.2853, 0.2005, 0.1991], ["Y", 0.4223, 0.9325, 0.597], ["O", 0.8137, 0.5335, 0.4678], ["Y", 0.6433, 0.7782, 0.9876], ["Ti", 0.4543, 0.8525, 0.2643], ["O", 0.0609, 0.0102, 0.311], ["O", 0.023, 0.2153, 0.1736], ["O", 0.5819, 0.1925, 0.5284], ["Y", 0.4078, 0.5798, 0.29], ["O", 0.9403, 0.6232, 0.6451], ["Y", 0.7008, 0.2425, 0.3438], ["O", 0.604, 0.4066, 0.4218], ["Y", 0.8416, 0.0406, 0.9241], ["O", 0.0371, 0.0865, 0.5747], ["O", 0.2768, 0.4625, 0.0498], ["Y", 0.9876, 0.1828, 0.4049], ["O", 0.7808, 0.003, 0.5498], ["O", 0.9993, 0.5937, 0.8853], ["O", 0.824, 0.1028, 0.3344], ["O", 0.1579, 0.8261, 0.8572], ["Ti", 0.1242, 0.9812, 0.8983], ["O", 0.3492, 0.3447, 0.6558], ["O", 0.6371, 0.4342, 0.9999], ["O", 0.6616, 0.9717, 0.9281], ["Y", 0.1776, 0.3563, 0.2012], ["Y", 0.3256, 0.2249, 0.8133], ["O", 0.3094, 0.0384, 0.4879], ["O", 0.8959, 0.2525, 0.9368], ["O", 0.8413, 0.8609, 0.0424], ["Ti", 0.6007, 0.0651, 0.0978], ["O", 0.0235, 0.0154, 0.028], ["O", 0.5958, 0.9729, 0.6893], ["Ti", 0.8813, 0.4226, 0.5678], ["O", 0.2237, 0.5825, 0.6176], ["O", 0.8321, 0.1267, 0.7283], ["Y", 0.8871, 0.9809, 0.2019], ["O", 0.604, 0.1856, 0.7793], ["O", 0.7414, 0.6453, 0.0927], ["O", 0.12, 0.3142, 0.3804], ["O", 0.8254, 0.4236, 0.7334], ["O", 0.9539, 0.6274, 0.2539], ["O", 0.1584, 0.3657, 0.8462], ["Ti", 0.1535, 0.4906, 0.9446], ["O", 0.5788, 0.9088, 0.1535], ["O", 0.3406, 0.9606, 0.2491], ["O", 0.5688, 0.4526, 0.6619], ["O", 0.99, 0.8506, 0.5766], ["O", 0.4954, 0.4571, 0.1769], ["Y", 0.006, 0.2545, 0.7678], ["Y", 0.1488, 0.9297, 0.469], ["Y", 0.907, 0.7086, 0.448], ["Y", 0.614, 0.5973, 0.5129], ["O", 0.1318, 0.7135, 0.1087], ["Ti", 0.4984, 0.345, 0.5309], ["Y", 0.1797, 0.0503, 0.1573], ["O", 0.8049, 0.3514, 0.2037], ["Ti", 0.6733, 0.1086, 0.6538], ["O", 0.5902, 0.6421, 0.3278], ["Ti", 0.7073, 0.897, 0.4438], ["O", 0.1467, 0.1285, 0.8199], ["O", 0.9689, 0.9521, 0.7969], ["Ti", 0.9203, 0.3076, 0.0917], ["O", 0.0306, 0.4331, 0.0696], ["O", 0.8182, 0.85, 0.3344], ["Y", 0.3938, 0.5272, 0.7472], ["O", 0.2384, 0.6061, 0.8584], ["O", 0.4062, 0.5331, 0.4876], ["O", 0.761, 0.1061, 0.0966], ["O", 0.4654, 0.8538, 0.8969], ["O", 0.2108, 0.5301, 0.3085], ["O", 0.0345, 0.3756, 0.6047], ["Y", 0.3988, 0.1347, 0.3436], ["O", 0.3691, 0.7602, 0.3938], ["O", 0.46, 0.7073, 0.6317], ["O", 0.5468, 0.9279, 0.41], ["Y", 0.6856, 0.5133, 0.2078], ["Y", 0.1108, 0.7145, 0.7136], ["Ti", 0.8701, 0.583, 0.7847], ["O", 0.5631, 0.1495, 0.2346], ["O", 0.7231, 0.7637, 0.5289], ["O", 0.405, 0.7356, 0.1595], ["O", 0.3853, 0.0506, 0.7527], ["Y", 0.2218, 0.41, 0.5099]]}, "structure_after_r2scan": {"lattice_angstrom": [[10.81, 0.491, -0.088], [0.491, 11.316, 0.236], [-0.088, 0.236, 11.066]], "sites_fractional": [["O", 0.0565, 0.7659, 0.3501], ["Ti", 0.0887, 0.649, 0.2467], ["Y", 0.9017, 0.6452, 0.0305], ["Ti", 0.5164, 0.0157, 0.8453], ["O", 0.508, 0.3942, 0.8998], ["O", 0.4842, 0.1131, 0.984], ["O", 0.7715, 0.6641, 0.845], ["Ti", 0.3168, 0.6747, 0.5347], ["Ti", 0.9346, 0.0291, 0.6459], ["Y", 0.6981, 0.3231, 0.8079], ["O", 0.2078, 0.8044, 0.5809], ["O", 0.8459, 0.2577, 0.4934], ["Ti", 0.5891, 0.4996, 0.0087], ["Y", 0.3287, 0.7734, 0.9745], ["O", 0.2775, 0.9569, 0.01], ["O", 0.3637, 0.315, 0.4297], ["O", 0.5052, 0.6297, 0.9269], ["O", 0.2251, 0.1961, 0.2764], ["Y", 0.3568, 0.9124, 0.6664], ["O", 0.8138, 0.5218, 0.4629], ["Y", 0.6439, 0.7801, 0.966], ["Ti", 0.4526, 0.8343, 0.2664], ["O", 0.0617, 0.0003, 0.2641], ["O", 0.0093, 0.2306, 0.1599], ["O", 0.5721, 0.1954, 0.5104], ["Y", 0.4057, 0.5582, 0.2773], ["O", 0.9548, 0.654, 0.6315], ["Y", 0.6895, 0.2359, 0.336], ["O", 0.6004, 0.4141, 0.4099], ["Y", 0.8634, 0.0216, 0.9097], ["O", 0.0281, 0.0236, 0.5131], ["O", 0.2606, 0.4617, 0.0955], ["Y", 0.9936, 0.1634, 0.3646], ["O", 0.7661, 0.0028, 0.5501], ["O", 0.0108, 0.59, 0.8615], ["O", 0.8268, 0.0959, 0.3125], ["O", 0.2127, 0.8701, 0.809], ["Ti", 0.1775, 0.0194, 0.8808], ["O", 0.3675, 0.3546, 0.6658], ["O", 0.7418, 0.4196, 0.9701], ["O", 0.672, 0.962, 0.8906], ["Y", 0.1388, 0.367, 0.2191], ["Y", 0.3678, 0.2498, 0.8538], ["O", 0.3014, 0.0198, 0.5085], ["O", 0.8818, 0.2346, 0.9308], ["O", 0.8442, 0.8307, 0.0386], ["Ti", 0.5888, 0.0542, 0.1099], ["O", 0.044, 0.0029, 0.9944], ["O", 0.5511, 0.9788, 0.6672], ["Ti", 0.9185, 0.3847, 0.5278], ["O", 0.2201, 0.5795, 0.6317], ["O", 0.796, 0.1325, 0.726], ["Y", 0.8839, 0.9452, 0.2027], ["O", 0.564, 0.1801, 0.7688], ["O", 0.7067, 0.6178, 0.0841], ["O", 0.0366, 0.3654, 0.4022], ["O", 0.851, 0.426, 0.7176], ["O", 0.9304, 0.6032, 0.247], ["O", 0.2105, 0.4018, 0.8583], ["Ti", 0.1683, 0.5137, 0.9646], ["O", 0.5641, 0.8942, 0.1411], ["O", 0.3324, 0.9591, 0.2607], ["O", 0.583, 0.4419, 0.6586], ["O", 0.9449, 0.8967, 0.7353], ["O", 0.5447, 0.4671, 0.1614], ["Y", 0.043, 0.2842, 0.8185], ["Y", 0.1834, 0.91, 0.4065], ["Y", 0.8949, 0.694, 0.4465], ["Y", 0.6072, 0.5928, 0.5274], ["O", 0.1056, 0.6723, 0.0846], ["Ti", 0.4918, 0.3565, 0.5302], ["Y", 0.179, 0.0763, 0.1307], ["O", 0.7935, 0.3498, 0.2097], ["Ti", 0.647, 0.0998, 0.6397], ["O", 0.5715, 0.6573, 0.3362], ["Ti", 0.6877, 0.8886, 0.4667], ["O", 0.1909, 0.1815, 0.9377], ["O", 0.0425, 0.0995, 0.7599], ["Ti", 0.8875, 0.3234, 0.0706], ["O", 0.0067, 0.4361, 0.0451], ["O", 0.7939, 0.8455, 0.3477], ["Y", 0.404, 0.5261, 0.7686], ["O", 0.2497, 0.6292, 0.8766], ["O", 0.405, 0.5278, 0.4871], ["O", 0.7501, 0.0698, 0.0826], ["O", 0.4692, 0.8633, 0.8671], ["O", 0.1944, 0.5322, 0.3253], ["O", 0.0602, 0.3488, 0.6309], ["Y", 0.3946, 0.1195, 0.3786], ["O", 0.3336, 0.7481, 0.3823], ["O", 0.4435, 0.6987, 0.6382], ["O", 0.5343, 0.9163, 0.3993], ["Y", 0.7188, 0.5286, 0.2626], ["Y", 0.1058, 0.7322, 0.7358], ["Ti", 0.879, 0.5803, 0.7558], ["O", 0.5481, 0.1407, 0.2406], ["O", 0.7162, 0.748, 0.5481], ["O", 0.3942, 0.7252, 0.1602], ["O", 0.3387, 0.0682, 0.7861], ["Y", 0.213, 0.4147, 0.5288]]}, "run_times": ["r²SCAN and HSE06 on the channel's crystal in our DFT code (8 atoms): 40 s on 16 vCPUs (AMD EPYC).", "melt, quench and vibrations of the glass with PET-MAD, 6 runs (100 atoms): 2,021 to 2,573 s each on 4 vCPUs (AMD EPYC).", "r²SCAN relaxation of the glass in our DFT code, 6 runs (100 atoms): 117 to 569 s each on 16 vCPUs (AMD EPYC, Intel Xeon).", "levels of the glass in our DFT code, once with HSE06 and twice with dielectric-dependent PBE0, 6 runs (100 atoms): 233 to 410 s each on 16 vCPUs (AMD EPYC, Intel Xeon).", "melt and quench of the insulator on the channel with PET-MAD, 10 runs (220 atoms): 956 to 1,367 s each on 16 vCPUs (AMD EPYC).", "r²SCAN relaxation of the stack in our DFT code, 10 runs (220 atoms): 163 to 294 s each on 16 vCPUs (AMD EPYC, Intel Xeon)."]}